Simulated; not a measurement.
{"formula": "La5Al4Br4", "space_group": "I4/mcm", "property": "orbital make-up of the electronic states", "method": {"name": "r²SCAN+rVV10, with Löwdin's projections of the states", "program": "our DFT code", "known_error": "In our tests on 61 crystals, our DFT code and VASP agreed within 0.05 eV on a centre and 1 point on a share nine times in ten, but another choice of orbitals often changes a share by 10 to 60% of itself, and typically moves a centre by 0.1 eV, or by 0.3 for an early metal's d and 0.7 for a metal's p."}, "notes": ["Our DFT code projects the states on free atoms' orbitals, made orthogonal by Löwdin's method, and our own script averages over energy, so counts and shares are approximate.", "A shell's centre is the mean energy of the middle 80% of its filled states, over all its element's atoms, and its marks are the means around their 10% and 90% points. Its count includes its share of the bonds, so a formally empty shell has one too.", "Energies are from the Fermi level, and states are counted down to −12 eV, or −17 for La 5d, Al 3p and Br 4p. A shell may have gaps between its marks, so its centre is a mean and needn't be a level. Weight in a distant band can pull a mark far out, and the centre too.", "Densities of states are of both spins, and are converged to about 5%, except beside narrow peaks and in dips. Those at the Fermi level are averaged over about 0.1 eV, so beside a steep edge they take in its tail.", "The rest of the states lies in shells that aren't named, such as most elements' outer s, or in no orbital, as between the atoms. Most metals' empty p shells aren't projected on, so their neighbours' counts and shares take in part of that weight.", "The d shell of La is wide enough to take in part of the neighbours' states, so its weight in the filled states and at the Fermi level can be too high.", "The f shell of La is empty in the free atom, so its count is mixed in from other states, and its weight in the filled states and at the Fermi level depends much on the projection.", "These states are calculated without spin–orbit coupling, which would split Br 4p."], "structure": {"cell": {"a": 8.298, "c": 20.069}, "sites": [["La", "4a", 0, 0, 0.25], ["La", "16l", 0.1615, 0.6615, 0.1132], ["Al", "16l", 0.1422, 0.6422, 0.2799], ["Br", "8f", 0, 0, 0.0924], ["Br", "8h", 0.3566, 0.8566, 0]], "relaxed_in": "r²SCAN+rVV10", "starting_structure": "a measured one from the Crystallography Open Database"}, "values": {"filled_shells": {"La 5d": {"electrons_per_atom": 2.1, "centre_eV": -2.38, "lower_mark_eV": -6.3, "upper_mark_eV": -0.2}, "La 4f": {"electrons_per_atom": 0.1, "centre_eV": -2.09, "lower_mark_eV": -5.8, "upper_mark_eV": -0.2}, "Al 3p": {"electrons_per_atom": 2.1, "centre_eV": -2.23, "lower_mark_eV": -5.9, "upper_mark_eV": -0.9}, "Br 4p": {"electrons_per_atom": 5.2, "centre_eV": -5.79, "lower_mark_eV": -6.8, "upper_mark_eV": -4.9}}, "states_at_the_fermi_level_per_eV_per_atom": 0.48, "mean_states_per_eV_per_atom_in_ranges_from_the_fermi_level": {"−1.5 to 0 eV": 0.48, "−0.3 to 0 eV": 0.54, "0 to 0.3 eV": 0.54, "0 to 1.5 eV": 1.34}, "shares_at_the_fermi_level_percent": {"La 5d": 72, "Al 3p": 11, "La 4f": 8, "Br 4p": 2, "the rest": 7}, "states_at_the_fermi_level_per_eV_per_atom_of_its_element": {"La 5d": 0.9, "La 4f": 0.097, "Al 3p": 0.18, "Br 4p": 0.039}}, "ground_state": {"method": "r²SCAN+rVV10", "program": "our DFT code", "energy_above_hull_meV_per_atom": 0, "magnetic_order": "none"}, "notes_on_the_results": {"notes": ["Within 1.5 eV of the Fermi level the density of states, per eV and atom and averaged over about 0.1 eV, is highest (6.40) at the upper end of that range. Within 1.5 eV of the Fermi level it is lowest (0.10) at −0.60 eV."]}, "run_times": {"this_property": ["Our DFT code, r²SCAN+rVV10 single point with density of states (26 atoms, 5×5×5 k-mesh, 9×9×9 k-mesh for the density of states): 1.7 min on 16 vCPUs (AMD EPYC)."]}}